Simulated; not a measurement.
{"material": "amorphous Ga₀.₆Si₀.₄O₁.₄₆N₀.₁₆ on 4H-SiC", "family": "amorphous insulators on GaN and silicon carbide", "design": {"channel": "4H-SiC", "host": "Ga", "guest": "Si", "share": 0.4, "nitrogen": 0.1}, "what": "one cell of amorphous Ga₀.₆Si₀.₄O₁.₄₆N₀.₁₆", "formula": "Ga27N7O66Si18", "method": "Quenched from the melt with the learned potential PET-MAD, which also gave the vibrations, and relaxed with its cell in r²SCAN (our DFT code). The gap with vibrations is from one snapshot, so its difference from the gap at rest is noisy. A gap is at Γ. It passes over one filled level for every 20 anions, and up to as many empty ones that are spread over fewer than ten atoms. The optical permittivity is from r²SCAN in VASP.", "check_against_measurements": {"summary": "Barriers for holes were compared with 18 photoemission values from three groups, mostly of simple oxides on GaN. A change of insulator within one group's values was 0.63 eV off, against 1.03 eV for predicting no change, but among the metal oxides alone it was hardly better than predicting no change. Barriers for electrons failed the same check (1.6 eV off, no better than no change), and oxynitrides, the interface's own dipole and the other properties are unchecked.", "properties": {"barrier for holes": {"bar": "missed, with an error in a change of 0.63 eV, where 0.5 was allowed and predicting no change gives 1.03", "least_change_taken_as_resolved": "0.65 eV"}}, "failed": {"barrier for electrons": "an error in a change of 1.63 eV, against a bar of 0.50 and 1.60 for predicting no change"}}, "known_limit": "Against 12 measured cases on GaN and SiC, ten of this method's conduction edges were within about 0.8 eV, as often high as low. MgO's was about 3 eV too low, and that of an oxide of Al and Ti 1.5 eV too high. So a change in the barrier for electrons between insulators was no better than predicting none.", "caveats": ["By our own rule, a cell is partly crystallised if its cations' strongest Bragg peak is over half a perfect crystal's. Glassy ones have 0.15 to 0.4 of it, and some lie between.", "The hybrid's gaps of these glasses can miss those of real films by about 2 eV either way. Silica's is 9.9 eV against a measured 8.9 (Afanas'ev and Stesmans, 2000), and MgO's barriers on GaN are 2.3 eV for holes and 0.1 for electrons, against a measured 1.2 and 2.8 (Supardan and colleagues, 2019)."], "quench_ps": 14.4, "partly_crystallised": false, "density_g_cm3": 3.586, "optical_permittivity_zz": 2.823, "gap_ev": {"r2scan": 2.836, "hse06": 3.902, "dielectric_dependent_pbe0": 5.635, "dielectric_dependent_pbe0_with_vibrations": 5.613}, "cations": {"Ga": {"anions_around": 4.111, "median_bond_angstrom": 1.879}, "Si": {"anions_around": 4.0, "median_bond_angstrom": 1.622}}, "largest_force_left_ev_angstrom": 0.052, "structure_from_learned_potential": {"lattice_angstrom": [[11.833, 0.0, 0.0], [0.0, 11.833, 0.0], [0.0, 0.0, 11.833]], "sites_fractional": [["O", 0.0037, 0.1504, 0.8522], ["O", 0.3041, 0.2635, 0.1557], ["N", 0.8265, 0.9497, 0.4874], ["O", 0.9855, 0.8914, 0.156], ["O", 0.6539, 0.4245, 0.2631], ["O", 0.6354, 0.949, 0.6148], ["O", 0.5654, 0.6859, 0.0036], ["Si", 0.1243, 0.0989, 0.9048], ["O", 0.6679, 0.4695, 0.965], ["O", 0.3265, 0.029, 0.5975], ["O", 0.5508, 0.194, 0.6427], ["N", 0.2985, 0.6101, 0.4004], ["O", 0.5962, 0.3307, 0.8274], ["O", 0.4356, 0.5124, 0.9913], ["Ga", 0.8086, 0.6132, 0.7384], ["O", 0.2414, 0.3896, 0.8789], ["Si", 0.4744, 0.5385, 0.6261], ["Ga", 0.1529, 0.318, 0.1704], ["O", 0.1284, 0.1982, 0.4966], ["Si", 0.7488, 0.5272, 0.2693], ["O", 0.15, 0.7415, 0.3122], ["Si", 0.2651, 0.2856, 0.7937], ["Si", 0.3284, 0.8957, 0.6096], ["Ga", 0.5252, 0.3884, 0.97], ["Si", 0.555, 0.3544, 0.3246], ["O", 0.8368, 0.815, 0.3056], ["Ga", 0.9907, 0.5207, 0.1963], ["O", 0.2934, 0.8728, 0.7469], ["O", 0.8763, 0.9634, 0.9223], ["Ga", 0.4771, 0.6342, 0.8841], ["Ga", 0.9533, 0.2904, 0.9028], ["Ga", 0.87, 0.7804, 0.1627], ["O", 0.7523, 0.471, 0.7514], ["O", 0.0201, 0.9671, 0.6676], ["Si", 0.7533, 0.0221, 0.5859], ["Si", 0.4265, 0.2137, 0.143], ["Ga", 0.0997, 0.9265, 0.0503], ["O", 0.2022, 0.3034, 0.6763], ["N", 0.1356, 0.4748, 0.2105], ["O", 0.8443, 0.6341, 0.9012], ["Si", 0.7565, 0.8997, 0.9427], ["O", 0.0751, 0.7335, 0.7398], ["Ga", 0.668, 0.6675, 0.4918], ["N", 0.5138, 0.0752, 0.4383], ["O", 0.0629, 0.9796, 0.3908], ["Ga", 0.4553, 0.5732, 0.3775], ["O", 0.2275, 0.8335, 0.5435], ["O", 0.2745, 0.0864, 0.3407], ["O", 0.1197, 0.0808, 0.0378], ["Si", 0.3844, 0.8451, 0.8507], ["Ga", 0.2754, 0.7708, 0.409], ["Ga", 0.1232, 0.8746, 0.7427], ["Ga", 0.1196, 0.1306, 0.3595], ["O", 0.3422, 0.7236, 0.9068], ["O", 0.929, 0.598, 0.6512], ["O", 0.6924, 0.9928, 0.2894], ["O", 0.6532, 0.9824, 0.9863], ["Si", 0.5133, 0.3026, 0.7149], ["O", 0.3059, 0.6549, 0.1311], ["O", 0.4926, 0.2522, 0.0296], ["Ga", 0.3294, 0.9766, 0.244], ["Ga", 0.565, 0.0761, 0.2837], ["O", 0.7493, 0.5927, 0.3879], ["O", 0.3924, 0.945, 0.942], ["O", 0.9984, 0.7722, 0.5256], ["O", 0.5248, 0.238, 0.246], ["Ga", 0.0841, 0.8764, 0.2756], ["Ga", 0.4631, 0.6191, 0.1163], ["O", 0.4471, 0.8364, 0.5807], ["O", 0.9567, 0.6549, 0.1189], ["O", 0.3462, 0.2556, 0.513], ["O", 0.1072, 0.7828, 0.9861], ["O", 0.7735, 0.8013, 0.0419], ["Si", 0.7213, 0.3966, 0.857], ["O", 0.8034, 0.2997, 0.904], ["Ga", 0.5102, 0.9952, 0.0238], ["O", 0.0721, 0.3363, 0.0185], ["Si", 0.5925, 0.1806, 0.5128], ["O", 0.1323, 0.6052, 0.5642], ["O", 0.2056, 0.9184, 0.176], ["Si", 0.0313, 0.6791, 0.6181], ["O", 0.1192, 0.967, 0.8655], ["O", 0.3363, 0.5384, 0.6163], ["O", 0.8071, 0.0601, 0.703], ["Si", 0.7549, 0.8988, 0.3721], ["O", 0.7277, 0.8324, 0.8293], ["Ga", 0.9251, 0.0232, 0.7873], ["O", 0.7375, 0.6146, 0.163], ["O", 0.5117, 0.5811, 0.7508], ["Ga", 0.7199, 0.6379, 0.0123], ["O", 0.7103, 0.704, 0.6441], ["Ga", 0.9927, 0.6606, 0.9598], ["O", 0.0192, 0.4046, 0.8264], ["O", 0.868, 0.4606, 0.2535], ["N", 0.1179, 0.5669, 0.9531], ["N", 0.5291, 0.602, 0.5125], ["O", 0.5031, 0.8072, 0.8], ["O", 0.1988, 0.4152, 0.4826], ["O", 0.4002, 0.2784, 0.7843], ["Ga", 0.9783, 0.9215, 0.5168], ["Ga", 0.2192, 0.5969, 0.2584], ["Si", 0.1165, 0.4316, 0.9189], ["Ga", 0.5273, 0.9131, 0.4753], ["O", 0.512, 0.4058, 0.6305], ["Ga", 0.3553, 0.1109, 0.4714], ["O", 0.4414, 0.4238, 0.3322], ["N", 0.4519, 0.0587, 0.1597], ["Si", 0.2168, 0.2919, 0.5397], ["O", 0.5139, 0.6405, 0.2532], ["O", 0.0726, 0.2146, 0.2455], ["O", 0.3854, 0.8754, 0.3541], ["Si", 0.2397, 0.5399, 0.5184], ["Ga", 0.6318, 0.8243, 0.7113], ["O", 0.6449, 0.8216, 0.4225], ["O", 0.7195, 0.1372, 0.5191], ["Ga", 0.2212, 0.6722, 0.0003], ["O", 0.5968, 0.2943, 0.4394], ["O", 0.2279, 0.1685, 0.8543]]}, "structure_after_r2scan": {"lattice_angstrom": [[11.884, -0.104, -0.05], [-0.104, 11.837, 0.07], [-0.05, 0.07, 11.663]], "sites_fractional": [["O", 0.0064, 0.152, 0.8474], ["O", 0.3041, 0.262, 0.1515], ["N", 0.8239, 0.9502, 0.4882], ["O", 0.9838, 0.8819, 0.1573], ["O", 0.6528, 0.427, 0.2604], ["O", 0.6333, 0.9499, 0.6139], ["O", 0.5674, 0.6861, 0.0053], ["Si", 0.1229, 0.1015, 0.9094], ["O", 0.6712, 0.471, 0.9664], ["O", 0.3262, 0.0323, 0.5998], ["O", 0.5507, 0.1926, 0.6446], ["N", 0.2993, 0.6089, 0.4035], ["O", 0.5989, 0.3297, 0.8288], ["O", 0.4375, 0.5117, 0.9947], ["Ga", 0.811, 0.6129, 0.7359], ["O", 0.2437, 0.3965, 0.8741], ["Si", 0.4752, 0.5357, 0.6295], ["Ga", 0.1546, 0.3179, 0.1666], ["O", 0.1271, 0.1956, 0.4943], ["Si", 0.7509, 0.5268, 0.2724], ["O", 0.1511, 0.7381, 0.3128], ["Si", 0.2676, 0.2863, 0.7982], ["Si", 0.3259, 0.8988, 0.6087], ["Ga", 0.5275, 0.3918, 0.9701], ["Si", 0.5533, 0.3565, 0.323], ["O", 0.8314, 0.8149, 0.3075], ["Ga", 0.9919, 0.5153, 0.1977], ["O", 0.2926, 0.8713, 0.7468], ["O", 0.8804, 0.9635, 0.9235], ["Ga", 0.4774, 0.6366, 0.8843], ["Ga", 0.9556, 0.291, 0.8973], ["Ga", 0.8671, 0.7693, 0.1674], ["O", 0.7533, 0.4708, 0.7491], ["O", 0.0181, 0.9664, 0.6676], ["Si", 0.7515, 0.0233, 0.5854], ["Si", 0.4256, 0.2133, 0.1396], ["Ga", 0.0942, 0.9239, 0.0501], ["O", 0.2032, 0.2927, 0.6787], ["N", 0.1361, 0.4719, 0.2115], ["O", 0.8448, 0.6354, 0.8997], ["Si", 0.7591, 0.9014, 0.9452], ["O", 0.0705, 0.7364, 0.7402], ["Ga", 0.6675, 0.6684, 0.4919], ["N", 0.5111, 0.0766, 0.4376], ["O", 0.0595, 0.9785, 0.3878], ["Ga", 0.4548, 0.5736, 0.3789], ["O", 0.2249, 0.8389, 0.5392], ["O", 0.2725, 0.0838, 0.339], ["O", 0.1073, 0.0792, 0.0428], ["Si", 0.3863, 0.8428, 0.849], ["Ga", 0.2766, 0.7692, 0.41], ["Ga", 0.1221, 0.877, 0.7454], ["Ga", 0.1183, 0.1277, 0.3562], ["O", 0.3427, 0.7225, 0.9082], ["O", 0.9288, 0.5974, 0.6464], ["O", 0.688, 0.9936, 0.2884], ["O", 0.6586, 0.9844, 0.9899], ["Si", 0.5144, 0.3009, 0.7164], ["O", 0.3067, 0.6541, 0.1324], ["O", 0.4931, 0.2535, 0.0264], ["Ga", 0.3284, 0.9766, 0.2418], ["Ga", 0.5647, 0.0797, 0.2829], ["O", 0.7494, 0.5903, 0.3927], ["O", 0.4005, 0.9433, 0.9388], ["O", 0.9996, 0.7725, 0.5199], ["O", 0.5228, 0.2403, 0.2449], ["Ga", 0.0845, 0.8718, 0.2769], ["Ga", 0.4631, 0.6192, 0.118], ["O", 0.4421, 0.8386, 0.5798], ["O", 0.9597, 0.6505, 0.1201], ["O", 0.3431, 0.2585, 0.5081], ["O", 0.1066, 0.7827, 0.9825], ["O", 0.775, 0.7999, 0.0423], ["Si", 0.7236, 0.3974, 0.858], ["O", 0.807, 0.3033, 0.9074], ["Ga", 0.5156, 0.9961, 0.0246], ["O", 0.0747, 0.336, 0.0133], ["Si", 0.5915, 0.1805, 0.5127], ["O", 0.1362, 0.6095, 0.5685], ["O", 0.2046, 0.9159, 0.174], ["Si", 0.0317, 0.6802, 0.616], ["O", 0.1256, 0.9712, 0.8663], ["O", 0.3372, 0.5361, 0.6224], ["O", 0.8064, 0.0628, 0.7033], ["Si", 0.7513, 0.8993, 0.3714], ["O", 0.7265, 0.836, 0.8304], ["Ga", 0.9255, 0.0247, 0.7855], ["O", 0.7439, 0.6187, 0.1657], ["O", 0.5161, 0.572, 0.7569], ["Ga", 0.7202, 0.6398, 0.0111], ["O", 0.7115, 0.7055, 0.6449], ["Ga", 0.9933, 0.6601, 0.9589], ["O", 0.0216, 0.405, 0.8179], ["O", 0.8678, 0.4596, 0.2578], ["N", 0.1168, 0.5677, 0.9501], ["N", 0.5286, 0.6032, 0.5156], ["O", 0.502, 0.7998, 0.7969], ["O", 0.1944, 0.416, 0.4894], ["O", 0.402, 0.2778, 0.7877], ["Ga", 0.975, 0.9213, 0.5153], ["Ga", 0.2189, 0.5954, 0.2595], ["Si", 0.1181, 0.4339, 0.9125], ["Ga", 0.5227, 0.9123, 0.4703], ["O", 0.5109, 0.4035, 0.629], ["Ga", 0.3548, 0.1136, 0.4699], ["O", 0.4412, 0.426, 0.3277], ["N", 0.4514, 0.0604, 0.1579], ["Si", 0.2148, 0.2896, 0.5398], ["O", 0.5159, 0.6454, 0.2556], ["O", 0.0716, 0.2153, 0.2426], ["O", 0.3877, 0.8746, 0.3518], ["Si", 0.2398, 0.5399, 0.5237], ["Ga", 0.6323, 0.8242, 0.7104], ["O", 0.641, 0.8213, 0.4225], ["O", 0.7174, 0.138, 0.5168], ["Ga", 0.2198, 0.6726, 0.0007], ["O", 0.595, 0.2965, 0.44], ["O", 0.2301, 0.1746, 0.8707]]}, "run_times": ["r²SCAN and HSE06 on the channel's crystal in our DFT code (8 atoms): 8 s on 16 vCPUs (Intel Xeon).", "melt, quench and vibrations of the glass with PET-MAD, 6 runs (118 atoms): 1,770 to 1,941 s each on 4 vCPUs (Intel Xeon).", "r²SCAN relaxation of the glass in our DFT code, 6 runs (118 atoms): 139 to 835 s each on 16 vCPUs (AMD EPYC).", "levels of the glass in our DFT code, once with HSE06 and twice with dielectric-dependent PBE0, 6 runs (118 atoms): 294 to 612 s each on 16 vCPUs (AMD EPYC).", "melt and quench of the insulator on the channel with PET-MAD, 10 runs (292 atoms): 551 to 3,168 s each on 16 vCPUs (AMD EPYC, Intel Xeon).", "r²SCAN relaxation of the stack in our DFT code, 10 runs (388 atoms): 219 to 612 s each on 16 vCPUs (Intel Xeon)."]}